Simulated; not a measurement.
{"formula": "La2NpN4", "space_group": "Pbam", "property": "Mössbauer parameters", "of": {"nucleus": "237Np"}, "method": {"name": "r²SCAN", "program": "dft", "known_error": "In our tests its isomer shifts missed 6 measured ones by 6 mm/s on average, of a range of 92."}, "notes": ["The parameters are for atoms at rest. They are calculated with harder PAW data than usual. Velocities are for the γ ray of 59.54 keV. The coupling is eQVzz, for the ground level's tabulated quadrupole moment Q of +3886 mb (Stone, IAEA, INDC(NDS)-0833, 2021).", "The isomer shift is against NpAl₂, from the density at the nucleus by a straight line that is fitted to the measured shifts of 6 sites. So few sites, of which only one is in a metal, make the known error itself unsure. The one of Np(VI) was missed by 16 mm/s when it was left out of the fit. We haven't compared this nucleus's calculated couplings with measured ones.", "Spin–orbit coupling is left out, which can move the gradients at and beside Np. In our tests it moved some heavy elements' by next to nothing, and Bi's in Bi₂Se₃ by over half.", "The gradients are those of the magnetic state, whose order, uneven filling of the orbitals or slight distortion can give a site a gradient or an asymmetry that the structure's symmetry forbids.", "The remaining notes are on the crystal's structure and ground state.", "A partly filled 5f shell has several states in r²SCAN, and a calculation can end in one that is up to 0.1 eV per atom above the lowest, with another gap and another ranking of the magnetic orders.", "The ground state's moments on neptunium are the spins alone, without the orbital moments that spin–orbit coupling brings. The real moments on neptunium, and their order, may be quite different, or they may vanish.", "r²SCAN puts the filled 5f levels of neptunium too high and the empty ones too low, so the real gap may be much wider than r²SCAN's.", "With spin–orbit coupling a gap in r²SCAN is usually too narrow, so it needn't be nearer the real one than the gap without.", "r²SCAN can choose the wrong magnetic order, or give one to a crystal that really has none."], "structure": {"cell": {"a": 6.108, "b": 10.164, "c": 3.614}, "sites": [["La", "4g", 0.0653, 0.3229, 0], ["Np", "2b", 0, 0, 0.5], ["N", "4g", 0.2193, 0.0461, 0], ["N", "4h", 0.1335, 0.8181, 0.5]], "relaxed_in": "r²SCAN", "starting_structure": "a calculated one from the Alexandria database"}, "values": {"sites": {"Np": {"isomer_shift_mm_per_s": -46, "quadrupole_coupling_mm_per_s": null}}}, "ground_state": {"method": "r²SCAN", "program": "dft", "energy_above_hull_meV_per_atom": 0, "magnetic_order": "antiferromagnetic"}, "notes_on_the_results": {"notes": ["At Np the calculation gives a quadrupole coupling eQVzz of −107.99 mm/s, from Vzz = −55.2 along c and η = 0.42, with Vzz in 10²¹ V/m².", "No quadrupole coupling is given as a value, since the f shell may be partly filled, and this calculation can't be relied on for which of its orbitals are filled.", "No hyperfine field is given, since at Np it usually comes mostly from the 5f electrons' orbital moment, which needs spin–orbit coupling."]}, "run_times": {"this_property": ["r²SCAN single point with electric field gradients (28 atoms, 90 k-points, spin-polarised, 800 eV cutoff): 92 s on 16 vCPUs (Intel Xeon)."]}}